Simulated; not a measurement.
{"formula": "Sr2AgAuBi2", "space_group": "P-6m2", "property": "Bader charges", "method": {"name": "r²SCAN+rVV10, with Bader's analysis of the density", "program": "our DFT code", "known_error": "In our tests on over 100 crystals, our DFT code's and VASP's mean charges of an element differed by 0.01 e in the median, and by about 0.3 e at most, in perchlorates, where our DFT code's match a calculation with all the electrons."}, "notes": ["Sites are numbered by element in the order of the structure's list, and are given only where an element's atoms differ by 0.05 e or more.", "A Bader charge is not an oxidation state: in a salt it's usually smaller, and in an alloy it also counts how the atoms share the space.", "Our own script averages the atoms' charges, and gives any maximum of the density on a bond between two like atoms of a non-metal or metalloid to those atoms.", "Electrons between the atoms, as in an electride, count as an atom's unless the density has a maximum there.", "The values leave out spin–orbit coupling."], "structure": {"cell": {"a": 4.852, "c": 8.656}, "sites": [["Sr", "2g", 0, 0, 0.2511], ["Ag", "1c", "1/3", "2/3", 0], ["Au", "1f", "2/3", "1/3", 0.5], ["Bi", "1d", "1/3", "2/3", 0.5], ["Bi", "1e", "2/3", "1/3", 0]], "relaxed_in": "r²SCAN+rVV10", "starting_structure": "a calculated one from the Open Quantum Materials Database"}, "values": {"mean_charges_e": {"Sr": 1.44, "Ag": -0.42, "Au": -0.88, "Bi": -0.79}, "charges_of_unlike_sites_e": {"Bi1": -0.59, "Bi2": -0.99}, "mean_basin_volumes_Å3": {"Sr": 20.5, "Ag": 27.0, "Au": 31.2, "Bi": 38.6}}, "ground_state": {"method": "r²SCAN+rVV10", "program": "our DFT code", "energy_above_hull_meV_per_atom": 1, "magnetic_order": "none"}, "run_times": {"this_property": ["Our DFT code, r²SCAN+rVV10 single point with Bader charges (6 atoms, 600 k-points): 22 s on 4 vCPUs (AMD EPYC)."]}}